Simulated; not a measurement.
{"film": "amorphous In–Ga–Zn oxide (In:Ga:Zn = 1:1:2)", "defect": "an oxygen vacancy", "method": "Plane-wave PAW DFT in VASP 6.6.1, with the potentials In_d, Ga_d_GW, Zn, O and H, at 450 eV, in a periodic amorphous cell of about 72 metal atoms, made self-consistent at the one k-point (¼, ¼, ¼). Each run begins with a rough one in PBEsol, which in a charged cell gives a BRMIX warning, as it starts from neutral atoms. Every run is a single point at a structure that r²SCAN relaxed in our DFT code, in a cell that a learned potential had quenched. A defect's structure is a minimum from a search about one site. It needn't be the lowest there, nor its charge the stable one. The cell has one defect for about 100 O, and a uniform background cancels any charge. Its O are matched to the perfect film's by the least movement, which also names any vacant site, and a distance from the defect is from the nearest of that site and its H. r²SCAN and LAK are meta-GGAs, and HSE06 is a screened hybrid. A shift is a core electron's binding energy, as XPS sees it, less its element's mean in the perfect cell. An initial-state shift has no hole, and is that of the depth of r²SCAN's 1s level, for the metals too. A shift with the hole comes from the cost in total energy of taking an electron from one atom's O 1s, In 3d, Ga 2p or Zn 2p shell and out of the cell, while the valence electrons relax, without spin, and the atoms and the other core electrons are held. That cost less the 1s level's depth is set against its mean over eight O, or two atoms of that metal, drawn at random from the perfect cell, and the difference is added to the initial-state shift. A defect's cell is aligned with the perfect one on the levels of the half of the atoms that lie furthest from the defect. The atoms described are any hydroxyl's O, the nearest metal to any H on metal and, where electrons are trapped, the nearby metal or pair of metals whose spheres gain most s electrons in r²SCAN. Beside an H, those must also match the metals that hold the electrons in our DFT code. If that leaves no O or no metal, the most changed one is added, which is that within 4 Å whose 1s level the defect moves most, up or down. In, Ga and Zn count as bonded to O within 2.65, 2.35 and 2.5 Å, and to H within 2.45, 2.2 and 2.25, and H to O within 1.3.", "film's_making": "The film is modelled by 8 cubic, periodic and stoichiometric cells of 162 atoms, with no surface and no hydrogen of their own. A learned potential cooled each from a melt, at 30 K/ps from 1,900 to 700 K, at no pressure. Most compositions were cooled more slowly, but those like this one then tend to crystallise. r²SCAN relaxed the cells to zero pressure, though a cube keeps a shear stress of about 1 GPa, and aged them: it put a vacancy (neutral, and +2) or a proton at each O, or a hydride beside each metal atom, relaxed, undid that and relaxed again, and kept any form that was over 0.04 eV lower with no O–O or metal–metal bond. A wider search can still find lower ones. A sputtered or ALD film isn't made so, and its structure may differ.", "known_errors": "An initial-state shift can have the wrong sign beside a defect: in our first 450 or so defects, r²SCAN's hole added 0.4 to 1.0 eV at a hydroxyl, and took 0.3 to 1.0 eV from a metal with trapped electrons, 0.2 ± 0.1 from a hydride's metal and 0.1 ± 0.2 from an O beside a vacancy. Beside a charged defect that was alone, with no free carriers, the shifts would be roughly 0.2 eV higher for each positive charge and lower for each negative one, which can be 100% of them, and that isn't added. The few drawn atoms leave the zero of the shifts with a hole unsure by about 0.04 eV, or 8% of a shift of 0.5 eV. In five defects' cells, a cutoff of 600 eV or four k-points moved r²SCAN's shifts by at most 0.01 eV, or 2% of their mean size. Between gases, such shifts were within about 5% of those of PySCF with all electrons, though each metal had only two or three gases. No larger cell was tried, and no second code has repeated a film.", "lab_check": "Against hydroxyls' measured O 1s shifts in eight crystalline hydroxides and oxyhydroxides, r²SCAN's were 14% (0.16 eV) off on average, mostly too small, which passes our bar of 25%. LAK's and HSE06's were 12% off. In amorphous InGaZnO₄, ZnGa₂O₄ and ZnAl₂O₄, seven separations of O 1s from a metal's line, less the same in that metal's own oxide, were 92% (0.23 eV) off in r²SCAN, which misses that bar, though the sources themselves scatter by 0.1 to 0.3 eV. The shifts of metal–metal bonds in GaSe and InSe had the right sign and were 33% too small, but are too few for a test. No shift at a vacancy or a hydride was checked.", "series": "XPS shifts: oxygen vacancies in amorphous In–Ga–Zn oxide (In:Ga:Zn = 1:1:2)", "cell": {"name": "cell 6, site 120", "atoms_with_no_defect": "In18 Ga18 Zn36 O90", "side_Å": 12.8, "film's_density_g/cm³": 5.67}, "charge": "0", "metals_about_the_vacant_site_in_the_perfect_film": "GaZn3", "atoms_within_4_Å_of_the_defect_or_described_below,_by_their_numbers_in_this_cell,_xyz_in_Å": "the vacant site: 0.00 0.00 0.00; Ga 28: 0.48 0.46 -1.26; Zn 48: -1.60 0.53 0.41; Zn 45: 0.24 -1.78 0.98; Zn 66: 1.12 1.21 1.51; O 76: 0.78 -0.54 2.39; O 159: 2.34 0.01 -1.27; O 93: -0.16 -0.58 -2.72; O 90: -2.57 -1.12 -0.05; O 117: 0.01 2.18 -1.85; O 97: -0.36 2.60 1.24; In 0: -1.60 -1.74 -1.75; O 129: -0.56 -2.98 -0.38; O 105: -2.04 0.41 2.36; O 103: 2.20 -2.32 0.91; O 158: 2.43 2.27 0.44; O 132: -2.75 1.88 -0.64; Zn 69: 2.78 -1.94 -1.09; In 1: 0.68 3.53 -0.40; Ga 18: 3.58 1.21 -0.62; O 83: -1.06 -2.94 2.30; Zn 36: -2.19 3.15 0.70; In 2: -0.39 0.50 3.94; Zn 57: -2.37 -1.50 2.84", "about_this_form": ["In r²SCAN this form's highest filled level lies 0.3 to 0.7 eV under the conduction edge. "], "atoms": [{"line": "O 1s of atom 76", "is": "the most changed O within 4 Å", "neighbours_(and_how_many_O_each_metal_has)": "Zn at 1.96 Å (4 O), Zn at 1.98 Å (4 O), Zn at 2.01 Å (4 O), In at 2.20 Å (6 O)", "from_the_defect_Å": 2.57, "in_the_perfect_film": "Zn at 1.95 Å (4 O), Zn at 1.99 Å (5 O), Zn at 2.06 Å (5 O), In at 2.16 Å (6 O)", "moved_from_there_Å": 0.18, "initial-state_shift_in_r²SCAN_eV": 0.08, "of_which_the_change_from_the_perfect_film_eV": 0.45, "shift_with_the_hole_eV": {"r²SCAN": -0.14, "LAK": -0.16, "HSE06": -0.19}}, {"line": "Ga 2p of atom 28", "is": "a metal with a share of the trapped electrons", "neighbours": "O at 1.88, 1.90 and 1.91 Å; nearest metal Zn at 2.68 Å", "from_the_defect_Å": 1.43, "in_the_perfect_film": "O at 1.83, 1.85, 1.85 and 1.86 Å; nearest metal Zn at 3.13 Å", "moved_from_there_Å": 0.45, "s_electrons_gained_in_r²SCAN": 0.09, "initial-state_shift_in_r²SCAN_eV": 0.11, "of_which_the_change_from_the_perfect_film_eV": 0.16, "shift_with_the_hole_eV": {"r²SCAN": -0.53, "LAK": -0.55, "HSE06": -0.55}}], "other_atoms_within_4_Å": {"columns": "the atom (and its neighbours), its distance from the defect in Å, its initial-state shift in r²SCAN, and the change in that from the perfect film, in eV", "rows": ["Zn 48 (3 O, was 4 O) 1.74 0.41 0.72", "Zn 45 (4 O, was 5 O) 2.04 0.42 0.70", "Zn 66 (4 O, was 5 O) 2.24 0.47 0.49", "O 159 (Ga2Zn) 2.66 0.03 -0.15", "O 93 (In2Ga2) 2.79 0.36 -0.17", "O 90 (InGaZn) 2.80 -0.24 0.06", "O 117 (In2Ga) 2.86 -0.43 -0.17", "O 97 (InZn3) 2.90 -0.23 0.14", "In 0 (5 O) 2.94 0.20 -0.06", "O 129 (In2Zn2) 3.05 0.24 0.11", "O 105 (InZn3) 3.15 -0.08 0.00", "O 103 (Zn4) 3.32 0.07 0.07", "O 158 (InGaZn2) 3.35 0.51 0.06", "O 132 (InZn3) 3.39 -0.21 -0.12", "Zn 69 (4 O) 3.56 -0.16 -0.02", "In 1 (6 O) 3.62 -0.30 0.01", "Ga 18 (4 O) 3.83 -0.03 0.00", "O 83 (GaZn3) 3.88 0.43 0.10", "Zn 36 (4 O) 3.90 0.06 -0.06", "In 2 (6 O) 3.99 -0.09 0.09", "Zn 57 (4 O) 4.00 -0.02 0.04"]}, "initial-state_shifts_in_r²SCAN_of_the_cell's_89_O": {"mean_change_from_the_perfect_film_of_the_12_within_4_Å_eV": 0.03, "greatest_eV": {"here": 1.37, "at_the_same_sites_in_the_perfect_film": 1.36}, "number_over_+0.8_eV": {"here": 3, "at_the_same_sites_in_the_perfect_film": 3}}, "mean_seconds_for_one_hole_on_16_vCPUs,_with_the_last_two_starting_from_r²SCAN's_orbitals": {"the start in PBEsol": 270, "r²SCAN": 415, "LAK": 410, "HSE06": 2800}, "run_times": ["r²SCAN ground state, with core levels and field gradients, in VASP, 2 runs (161 to 162 atoms): 575 to 880 s each on 16 vCPUs (AMD EPYC).", "single points with a core hole in r²SCAN, then LAK, then HSE06, in VASP, 2 runs (161 atoms): 3,621 to 4,172 s each on 16 vCPUs (AMD EPYC, Intel Xeon).", "LAK ground state, with core levels and field gradients, in VASP (161 atoms): 581 s on 16 vCPUs (Intel Xeon).", "HSE06 ground state, with core levels and field gradients, in VASP (161 atoms): 3,801 s on 16 vCPUs (AMD EPYC)."]}